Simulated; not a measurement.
{"formula": "ErRuGe", "space_group": "Pnma", "property": "electric field gradients and quadrupole couplings", "method": {"name": "r²SCAN", "program": "our DFT code", "known_error": "In our tests on 74 crystals, 83 quadrupole couplings of various elements lay typically 10% from the measured ones, and within 25% four times in five, though small ones can be far off."}, "notes": ["The gradients are for atoms at rest. Vzz is the tensor's principal value of largest size. A coupling is the size of eQVzz/h, for the isotope's tabulated quadrupole moment Q (Stone, IAEA, INDC(NDS)-0833, 2021).", "In our tests on five metals of lanthanides with 4f in the core, each relaxed in both codes, our DFT code's and VASP's gradients at atoms other than the lanthanide and Pt differed by up to a quarter, and small ones and their asymmetries by more.", "Any hyperfine field from the 4f moments of Er is left out.", "The remaining notes are on the crystal's structure and ground state.", "A real form can lie above another if it is made at high pressure or temperature. DFT can also misrank two forms, as r²SCAN puts rutile above anatase, and hcp Co above bcc.", "Er is calculated as trivalent, with its 4f electrons held in the core, so their moment and levels are left out. Its PAW file is pslibrary's, regenerated with an added f projector that was set by agreement with VASP."], "caution": "Some of these results are doubtful; see the notes after them.", "values": {"sites": {"Er": {"Vzz_1e21_V_per_m2": null}, "Ru": {"Vzz_1e21_V_per_m2": 5.87, "asymmetry": 0.22, "isotope": "101Ru", "quadrupole_coupling_size_MHz": 65.3, "highest_NQR_line_MHz": 19.4}, "Ge": {"Vzz_1e21_V_per_m2": 5.86, "asymmetry": 0.11, "Vzz_axis": "at 55° to its shortest bond (to Ru)", "isotope": "73Ge", "quadrupole_coupling_size_MHz": 27.8, "highest_NQR_line_MHz": 4.62}}}, "structure": {"cell": {"a": 6.957, "b": 4.379, "c": 7.157}, "sites": [["Er", "4c", 0.0139, 0.25, 0.1925], ["Ru", "4c", 0.3453, 0.25, 0.937], ["Ge", "4c", 0.2035, 0.25, 0.6066]], "relaxed_in": "r²SCAN", "starting_structure": "a calculated one from the Materials Project"}, "ground_state": {"method": "r²SCAN", "program": "our DFT code", "energy_above_hull_meV_per_atom": 47, "magnetic_order_without_4f_moments": "none"}, "notes_on_the_results": {"notes": ["In 10²¹ V/m², Vzz comes out as +6.48 (asymmetry 0.87) at Er. That isn't given as a value, since the 4f electrons are frozen as a round shell, which leaves out their own gradient.", "Among the atoms of Ge, Vzz lies along 2 different directions.", "By Löwdin's projections, Ge's p orbital along the axis of Vzz holds 0.96 electrons, and the two across it 1.01 each on average. These counts move charge from anions to cations, so they compare only between sites with like neighbours, and to about 0.03 electron. In our tests an imbalance of under 0.2 electron followed the gradient poorly.", "At Ru, a coarser mesh of k-points may change the gradient by up to a quarter, or by 0.04 × 10²¹ V/m² where it is small.", "Where the asymmetry is near 1, Vzz's sign and axis say little.", "The remaining notes are on the crystal's structure and ground state.", "The crystal lies 47 meV per atom above another structure of this formula, one built by analogy with a form of HoRuGe, in space group I4/mmm."]}, "run_times": {"this_property": ["Our DFT code, r²SCAN single point with electric field gradients (12 atoms, 882 k-points): 27 s on 16 vCPUs (AMD EPYC).", "Our DFT code, r²SCAN single point with electric field gradients (12 atoms, 400 k-points): 39 s on 4 vCPUs (AMD EPYC).", "Our DFT code, r²SCAN single point (12 atoms, 400 k-points): 58 s on 4 vCPUs (AMD EPYC).", "Together these used 14 vCPU-minutes."]}}